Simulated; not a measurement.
{"formula": "AlB2", "space_group": "P6/mmm", "property": "core-level shift in X-ray photoemission", "of": {"line": "B 1s", "reference": "ZrB₂, in space group 191"}, "method": {"name": "r²SCAN without spin–orbit coupling, with a core electron lifted to the Fermi level on one atom in a supercell of 81 atoms, and the valence electrons relaxed (ΔSCF). Our own script subtracts the reference crystal's result", "program": "VASP 6.6.1", "known_error": "In our tests on 43 lines of metals it missed the measured shifts by 0.3 eV on average, and Pd's and Pt's in intermetallics were about 0.6 too high."}, "notes": ["A positive shift is a higher binding energy than the reference's. The initial-state part is from the level's depth in the ground state, and the screening part is positive where the hole is screened less well than in the reference. Satellites, vibrations and surfaces are left out.", "The level's depth is from the crystal's own cell, and the screening part from two runs of the supercell with the same settings, with the hole and without. There the hole's atom is a species of its own, and the others may have softer PAW files.", "The reference was calculated at its measured structure."], "values": {"binding_energy_from_the_fermi_level_eV": 187.97, "binding_energy_shift_eV": 0.07, "initial_state_part_eV": 0.13, "screening_part_eV": -0.05, "counted_from": "the Fermi level", "reference_counted_from": "the Fermi level"}, "structure": {"cell": {"a": 2.993, "c": 3.269}, "sites": [["Al", "1a", 0, 0, 0], ["B", "2d", "1/3", "2/3", 0.5]], "relaxed_in": "r²SCAN", "starting_structure": "a calculated one from the Materials Project"}, "ground_state": {"method": "r²SCAN", "program": "our DFT code", "energy_above_hull_meV_per_atom": 18, "magnetic_order": "none"}, "run_times": {"this_property": ["VASP, r²SCAN ground state with its core levels, 2 runs (3 atoms): 22 s (9,680 k-points) and 29 s (8,379 k-points) on 16 vCPUs.", "VASP, r²SCAN ΔSCF core-level binding energy from a ground state and a core-hole run, 2 runs (81 atoms): 4.5 min (4×4×4 k-mesh) and 12 min (48 k-points) on 16 vCPUs (AMD EPYC).", "Together these used 4.7 vCPU-hours.", "Its runs, timed or not, include those on its reference."]}}